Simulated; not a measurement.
{"series": "Dopants on 12.5% of the W sites of 2H-WS₂ (2.3×10²¹ cm⁻³)", "what_changes": "the dopant", "about": "These values are gathered from the members' own records, and the series may have further members that aren't given here. A pair of members is compared in the methods that have both. The methods disagree on it if two put it in opposite orders, each by more than any stated margin, and it's otherwise too close to tell if one is within that margin. Signs are counted likewise. A percentage is null where the mean size is within the margin. Agreement between methods doesn't show that they're right.", "quantities": [{"quantity": "free electrons for each dopant, with holes negative", "methods_and_checks": ["Plane-wave PAW calculations in VASP 6.6.1 (our patched build) of ordered supercells with the undoped lattice, on r²SCAN's structures (with rVV10 in a layered host), with no spin–orbit coupling. Our own script unfolds their bands onto the host's."], "members": [{"member": "V", "note": "In HSE06 it has a moment. ", "HSE06": -1.0, "r²SCAN": -1.0, "TASK": -1.0, "LAK": -1.0}, {"member": "Nb", "HSE06": -1.0, "r²SCAN": -1.0, "TASK": -1.0, "LAK": -1.0}, {"member": "Ta", "HSE06": -1.0, "r²SCAN": -1.0, "TASK": -1.0, "LAK": -1.0}], "agreement": {"margin": 0.15, "all methods": {"on_each_member's_sign": {"agree": 3, "disagree": 0}, "on_each_pair's_order": {"agree": 0, "disagree": 0, "too_close_to_tell": 3}}, "r²SCAN against HSE06": {"on_each_member's_sign": {"agree": 3, "disagree": 0}, "on_each_pair's_order": {"agree": 0, "disagree": 0, "too_close_to_tell": 3}, "mean_difference": 0.0, "mean_absolute_difference_as_percent_of_the_mean_size": 0.0, "mean_absolute_difference_in_changes_between_members_as_percent_of_their_mean_size": null}, "TASK against HSE06": {"on_each_member's_sign": {"agree": 3, "disagree": 0}, "on_each_pair's_order": {"agree": 0, "disagree": 0, "too_close_to_tell": 3}, "mean_difference": 0.0, "mean_absolute_difference_as_percent_of_the_mean_size": 0.0, "mean_absolute_difference_in_changes_between_members_as_percent_of_their_mean_size": null}, "LAK against HSE06": {"on_each_member's_sign": {"agree": 3, "disagree": 0}, "on_each_pair's_order": {"agree": 0, "disagree": 0, "too_close_to_tell": 3}, "mean_difference": 0.0, "mean_absolute_difference_as_percent_of_the_mean_size": 0.0, "mean_absolute_difference_in_changes_between_members_as_percent_of_their_mean_size": null}}}, {"quantity": "the change in the gap between the host's band edges, at the undoped lattice, in eV", "methods_and_checks": ["Plane-wave PAW calculations in VASP 6.6.1 (our patched build) of ordered supercells with the undoped lattice, on r²SCAN's structures (with rVV10 in a layered host), with no spin–orbit coupling. Our own script unfolds their bands onto the host's. None of these functionals has the carriers' dynamical screening, which narrows a real doped crystal's gap, and only the hybrid has part of their exchange. The gap's narrowing by carriers missed our check: for Si in β-Ga₂O₃ and Zn in GaAs, HSE06 gave only about 12% of that inferred from measurements, and the meta-GGAs about 5%. For 11 isovalent dopants in tetrahedral hosts and In₂O₃, HSE06's change of gap, with the lattice free, always had the measured sign, and a median error of 0.02 eV, or 18% (15 to 34% in the meta-GGAs). It missed our check on the differences between one host's dopants. The array's shape matters. For 147 dopants in two shapes of cell, scaled to one concentration, r²SCAN's change of gap differed by a median of 0.012 eV (28% of it), and for one in ten by over 0.04 eV, or more than its own size. The edges are the host's own, at Γ and at 0.53 of the way from Γ to K, and each is the mean of any states that the dopant splits, at one k-point of the cell. Its own states, a split-off one or another valley may lie further into the gap."], "members": [{"member": "V", "note": "In HSE06 it has a moment. ", "HSE06": -0.264, "r²SCAN": -0.133, "TASK": -0.177, "LAK": -0.149}, {"member": "Nb", "HSE06": -0.209, "r²SCAN": -0.119, "TASK": -0.151, "LAK": -0.132}, {"member": "Ta", "HSE06": -0.215, "r²SCAN": -0.129, "TASK": -0.166, "LAK": -0.146}], "agreement": {"margin": 0.01, "all methods": {"on_each_member's_sign": {"agree": 3, "disagree": 0}, "on_each_pair's_order": {"agree": 1, "disagree": 0, "too_close_to_tell": 2}}, "r²SCAN against HSE06": {"on_each_member's_sign": {"agree": 3, "disagree": 0}, "on_each_pair's_order": {"agree": 1, "disagree": 0, "too_close_to_tell": 2}, "mean_difference": 0.102, "mean_absolute_difference_as_percent_of_the_mean_size": 44.6, "mean_absolute_difference_in_changes_between_members_as_percent_of_their_mean_size": 81.8}, "TASK against HSE06": {"on_each_member's_sign": {"agree": 3, "disagree": 0}, "on_each_pair's_order": {"agree": 2, "disagree": 0, "too_close_to_tell": 1}, "mean_difference": 0.0647, "mean_absolute_difference_as_percent_of_the_mean_size": 28.2, "mean_absolute_difference_in_changes_between_members_as_percent_of_their_mean_size": 69.1}, "LAK against HSE06": {"on_each_member's_sign": {"agree": 3, "disagree": 0}, "on_each_pair's_order": {"agree": 1, "disagree": 0, "too_close_to_tell": 2}, "mean_difference": 0.087, "mean_absolute_difference_as_percent_of_the_mean_size": 37.9, "mean_absolute_difference_in_changes_between_members_as_percent_of_their_mean_size": 83.6}}}, {"quantity": "the change in the gap once the lattice is free, in eV", "methods_and_checks": ["Plane-wave PAW calculations in VASP 6.6.1 (our patched build) of ordered supercells with the undoped lattice, on r²SCAN's structures (with rVV10 in a layered host), with no spin–orbit coupling. Our own script unfolds their bands onto the host's. None of these functionals has the carriers' dynamical screening, which narrows a real doped crystal's gap, and only the hybrid has part of their exchange. The gap's narrowing by carriers missed our check: for Si in β-Ga₂O₃ and Zn in GaAs, HSE06 gave only about 12% of that inferred from measurements, and the meta-GGAs about 5%. For 11 isovalent dopants in tetrahedral hosts and In₂O₃, HSE06's change of gap, with the lattice free, always had the measured sign, and a median error of 0.02 eV, or 18% (15 to 34% in the meta-GGAs). It missed our check on the differences between one host's dopants. The array's shape matters. For 147 dopants in two shapes of cell, scaled to one concentration, r²SCAN's change of gap differed by a median of 0.012 eV (28% of it), and for one in ten by over 0.04 eV, or more than its own size. The edges are the host's own, at Γ and at 0.53 of the way from Γ to K, and each is the mean of any states that the dopant splits, at one k-point of the cell. Its own states, a split-off one or another valley may lie further into the gap. To that is added the undoped host's change of gap, in r²SCAN+rVV10, under the strain that would free the doped cell."], "members": [{"member": "V", "note": "In HSE06 it has a moment. ", "HSE06": -0.34, "r²SCAN": -0.209, "TASK": -0.252, "LAK": -0.225}, {"member": "Nb", "HSE06": -0.29, "r²SCAN": -0.199, "TASK": -0.232, "LAK": -0.212}, {"member": "Ta", "HSE06": -0.294, "r²SCAN": -0.208, "TASK": -0.245, "LAK": -0.225}], "agreement": {"margin": 0.01, "all methods": {"on_each_member's_sign": {"agree": 3, "disagree": 0}, "on_each_pair's_order": {"agree": 0, "disagree": 0, "too_close_to_tell": 3}}, "r²SCAN against HSE06": {"on_each_member's_sign": {"agree": 3, "disagree": 0}, "on_each_pair's_order": {"agree": 0, "disagree": 0, "too_close_to_tell": 3}, "mean_difference": 0.103, "mean_absolute_difference_as_percent_of_the_mean_size": 33.3, "mean_absolute_difference_in_changes_between_members_as_percent_of_their_mean_size": 90.0}, "TASK against HSE06": {"on_each_member's_sign": {"agree": 3, "disagree": 0}, "on_each_pair's_order": {"agree": 1, "disagree": 0, "too_close_to_tell": 2}, "mean_difference": 0.065, "mean_absolute_difference_as_percent_of_the_mean_size": 21.1, "mean_absolute_difference_in_changes_between_members_as_percent_of_their_mean_size": 78.0}, "LAK against HSE06": {"on_each_member's_sign": {"agree": 3, "disagree": 0}, "on_each_pair's_order": {"agree": 1, "disagree": 0, "too_close_to_tell": 2}, "mean_difference": 0.0873, "mean_absolute_difference_as_percent_of_the_mean_size": 28.4, "mean_absolute_difference_in_changes_between_members_as_percent_of_their_mean_size": 92.0}}}, {"quantity": "the lattice's mean linear strain over the dopants' density, in Å³", "methods_and_checks": ["r²SCAN+rVV10 in VASP 6.6.1 (our patched build): the stress of an ordered supercell, relaxed at the undoped lattice, over the host's stiffness. Against measured lattices, for 17 dopants in Si, Ge, diamond, GaAs, GaSb and two oxides, the median error in the strain over the dopants' density was 0.25 Å³, or 9%, with every sign right, which passed our check. In those oxides, Nb's in SrTiO₃ was 1% too large, and Sn's in In₂O₃ 37% too small. It has no layered host."], "members": [{"member": "V", "note": "In HSE06 it has a moment. ", "r²SCAN+rVV10": -1.53}, {"member": "Nb", "r²SCAN+rVV10": 0.36}, {"member": "Ta", "r²SCAN+rVV10": 0.34}]}, {"quantity": "the strain across c over the dopants' density, in Å³", "methods_and_checks": ["r²SCAN+rVV10 in VASP 6.6.1 (our patched build): the stress of an ordered supercell, relaxed at the undoped lattice, over the host's stiffness. Against measured lattices, for 17 dopants in Si, Ge, diamond, GaAs, GaSb and two oxides, the median error in the strain over the dopants' density was 0.25 Å³, or 9%, with every sign right, which passed our check. In those oxides, Nb's in SrTiO₃ was 1% too large, and Sn's in In₂O₃ 37% too small. It has no layered host."], "members": [{"member": "V", "note": "In HSE06 it has a moment. ", "r²SCAN+rVV10": 0.78}, {"member": "Nb", "r²SCAN+rVV10": 3.5}, {"member": "Ta", "r²SCAN+rVV10": 3.39}]}, {"quantity": "the strain along c over the dopants' density, in Å³", "methods_and_checks": ["r²SCAN+rVV10 in VASP 6.6.1 (our patched build): the stress of an ordered supercell, relaxed at the undoped lattice, over the host's stiffness. Against measured lattices, for 17 dopants in Si, Ge, diamond, GaAs, GaSb and two oxides, the median error in the strain over the dopants' density was 0.25 Å³, or 9%, with every sign right, which passed our check. In those oxides, Nb's in SrTiO₃ was 1% too large, and Sn's in In₂O₃ 37% too small. It has no layered host."], "members": [{"member": "V", "note": "In HSE06 it has a moment. ", "r²SCAN+rVV10": -6.14}, {"member": "Nb", "r²SCAN+rVV10": -5.9}, {"member": "Ta", "r²SCAN+rVV10": -5.77}]}]}